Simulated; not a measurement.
{"formula": "CsHg2MnCl8", "space_group": "P-1", "property": "refractive index and optical absorption", "method": {"name": "r²SCAN+U+rVV10 by independent particles, moved to HSE06's gap, without excitons, local fields, phonons or spin–orbit coupling", "program": "dft", "known_error": "We have no test on magnets, and in our tests on 54 other crystals with direct gaps over 1.2 eV, it missed the refractive index measured below the gap by 3% on average."}, "notes": ["In a magnet one shift for all transitions is crude, and those within an ion's own shell, which colour many such crystals, are missing. If p, d or f levels of Hg form a band edge, spin–orbit coupling mixes them, which can brighten a weak or forbidden transition, though not one that parity forbids, and can shrink the spread between polarisations.", "The onsets share the error of HSE06's gap. In our tests on 44 magnetic insulators of 3d metals, HSE06 missed the measured gap, mostly an edge of absorption, by 0.7 eV on average, and was usually too wide.", "The remaining notes are on the crystal's structure and ground state.", "In our tests on five chlorides and bromides, the gap in r²SCAN with a U was up to 1.5 eV too narrow.", "r²SCAN+U+rVV10 can choose the wrong magnetic order, or give one to a crystal that really has none."], "structure": {"cell": {"a": 6.566, "b": 6.769, "c": 8.237, "alpha": 108.63, "beta": 94.07, "gamma": 101.31}, "sites": [["Cs", "1a", 0, 0, 0], ["Hg", "2i", 0.4534, 0.2973, 0.7374], ["Mn", "1g", 0, 0.5, 0.5], ["Cl", "2i", 0.0797, 0.5536, 0.245], ["Cl", "2i", 0.2358, 0.8119, 0.6498], ["Cl", "2i", 0.2945, 0.2713, 0.4677], ["Cl", "2i", 0.453, 0.7412, -0.0024]], "relaxed_in": "r²SCAN+U+rVV10 (U = 1.7 eV on Mn)", "starting_structure": "a calculated one from the Alexandria database"}, "values": {"refractive_index_at_long_wavelengths": 1.9, "electronic_permittivity": 3.62, "refractive_index_at_589_nm": 1.99, "refractive_index_at_589_nm_by_polarisation": {"at 32° from a": 1.79, "at 39° from b": 2.01, "at 24° from c": 2.15}, "birefringence_at_long_wavelengths": 0.291, "birefringence_at_589_nm": 0.357, "abbe_number": null, "onset_of_direct_absorption_at_1_per_μm_eV": 2.68, "onset_above_band_gap_eV": 0.12, "onset_of_direct_absorption_at_10_per_μm_eV": 4.48, "direct_absorption_at_589_nm_per_μm": 0, "efficiency_of_an_ideal_solar_cell_0.5_μm_thick_by_direct_absorption_percent": 8.4}, "ground_state": {"method": "r²SCAN+U+rVV10", "program": "dft", "energy_above_hull_meV_per_atom": 53, "magnetic_order": "antiferromagnetic"}, "notes_on_the_results": {"notes": ["Every transition is moved up by 1.07 eV, which makes the least direct gap 2.64 eV, as in HSE06. The band gap in HSE06 is 2.55 eV, and without phonons nothing is absorbed between the two.", "The transition across r²SCAN+U+rVV10's least direct gap is forbidden or nearly so: its Kane energy 2|p|²/m is under 0.01 eV. No transition at that point up to 3.0 eV higher has a mean Kane energy of 1 eV.", "Some polarisation reaches 1 per μm at 2.65 eV, and at 4.45 eV all of them do, a spread of 1.79 eV. The first polarisation lies at 9° from c and the last at 32° from c, 34° apart. In between, the strongest absorption falls back to 2.0 per μm, at 2.74 eV.", "Up to 10 eV, the mean ε₂, smoothed by 0.1 eV, has peaks of 1.0 at 3.0 eV, 2.5 at 4.9 eV and 3.3 at 7.6 eV.", "The mean index rises by 0.1043 from 656 to 486 nm, for an Abbe number of 9.5, which doesn't count, since the crystal absorbs at or near those wavelengths.", "Sunlight (AM1.5G) offers 5.6 mA/cm² above the band gap of 2.55 eV, of which a film 500 nm thick on a mirror, with no reflection at its front, absorbs 4.0 by direct transitions. With only the radiative loss of a perfect absorber with that gap, a film's efficiency would be 8.4%."]}, "run_times": {"this_property": ["HSE06 single point with band energies (24 atoms, 12 k-points, bands at 8 k-points, spin-polarised): 81 s on 32 vCPUs (Intel Xeon).", "r²SCAN+U+rVV10 single point with independent-particle optics (24 atoms, 72 k-points, 250 bands, k·p interpolation between the k-points, spin-polarised): 7.0 min on 16 vCPUs (Intel Xeon).", "r²SCAN+U+rVV10 single point with independent-particle optics (24 atoms, 72 k-points, 1 k-point for the optics, 54 empty bands, spin-polarised): 97 s on 16 vCPUs (Intel Xeon).", "Together these used 3.0 vCPU-hours."]}}